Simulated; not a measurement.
{"formula": "CaNiF4", "space_group": "C2/c", "property": "orbital make-up of the electronic states", "method": {"name": "r²SCAN+U (U = 2.4 eV on Ni), with Löwdin's projections of the states", "program": "our DFT code", "known_error": "In our tests on eleven compounds of Cr to Ni, VASP's U, which acts on other orbitals than our DFT code's, gave the d states 1 to 9 points more of the valence edge, in one made the lowest empty state another band's, and moved the d states' centre up by up to 0.4 eV and the anion's p down by up to 0.6 in the five where those were compared, while another choice of orbitals often changes a share by 10 to 60% of itself."}, "notes": ["Our DFT code projects the states on free atoms' orbitals, made orthogonal by Löwdin's method, and our own script averages over energy, so counts and shares are approximate.", "A shell's centre is the mean energy of the middle 80% of its filled states, over all its element's atoms, and its marks are the means around their 10% and 90% points. Its count includes its share of the bonds, so a formally empty shell has one too.", "What a shell has below the lowest energy that is counted, as in the 2s bands of N, O and F, is left out, so its count can be short.", "Energies are from the valence-band top, and states are counted down to −12 eV. A shell may have gaps between its marks, so its centre is a mean and needn't be a level. Weight in a distant band can pull a mark far out, and the centre too.", "The U lowers the filled states of the shell that it acts on and raises the empty ones, so these figures depend on its size.", "The shares of the highest filled and the lowest empty state are means over any states that are degenerate with them. Those within 0.3 eV can differ, since a flatter band nearby can outweigh that state.", "The rest of the states lies in shells that aren't named, such as most elements' outer s, or in no orbital, as between the atoms. Most metals' empty p shells aren't projected on, so their neighbours' counts and shares take in part of that weight.", "The empty d shell of Ca is projected on for the shares, and not for the counts.", "The d shell of Ca is wide enough to take in part of the neighbours' states, so its weight in the filled states can be too high.", "The remaining notes are on the crystal's structure and ground state.", "In our tests on five chlorides and bromides, the gap in r²SCAN with a U was up to 1.5 eV too narrow. We have tested no fluoride, whose gap may be several eV too narrow.", "r²SCAN+U can choose the wrong magnetic order, or give one to a crystal that really has none."], "caution": "The crystal's structure or ground state is in some doubt; see the notes after the results.", "values": {"filled_shells": {"Ni 3d": {"electrons_per_atom": 8.1, "centre_eV": -1.49, "lower_mark_eV": -4.5, "upper_mark_eV": -0.1}, "F 2p": {"electrons_per_atom": 5.8, "centre_eV": -2.72, "lower_mark_eV": -4.3, "upper_mark_eV": -1.1}}, "shares_within_0.3_eV_of_the_valence_band_top_percent": {"Ni 3d": 68, "F 2p": 30, "Ca 3d": 1, "the rest": 1}, "shares_within_0.3_eV_of_the_conduction_band_bottom_percent": {"Ni 3d": 88, "F 2p": 8, "Ca 3d": 1, "the rest": 3}, "shares_of_the_highest_filled_state_percent": {"Ni 3d": 78, "F 2p": 22}, "shares_of_the_lowest_empty_state_percent": {"Ni 3d": 90, "F 2p": 7, "Ca 3d": 1, "the rest": 2}}, "structure": {"cell": {"a": 7.292, "b": 8.415, "c": 6.002, "beta": 115.09}, "sites": [["Ca", "4e", 0, 0.121, 0.25], ["Ni", "4e", 0, 0.5167, 0.25], ["F", "8f", 0.0182, 0.3385, 0.4904], ["F", "8f", 0.2017, 0.0117, 0.0937]], "relaxed_in": "r²SCAN+U (U = 2.4 eV on Ni)", "starting_structure": "a calculated one from the Alexandria database"}, "ground_state": {"method": "r²SCAN+U", "program": "our DFT code", "energy_above_hull_meV_per_atom": 63, "magnetic_order": "antiferromagnetic", "kind_of_order_is_decided_in_this_method": false}, "notes_on_the_results": {"notes": ["The remaining notes are on the crystal's structure and ground state.", "The magnetic order is undecided, since the lowest states are too close to rank with confidence.", "The gap depends on the order: in r²SCAN+U and on the same k-points, another state, with a net moment of 2.0 μB per formula unit, has a gap that is 0.06 eV narrower."]}, "run_times": {"this_property": ["Our DFT code, r²SCAN+U single point with density of states, 2 runs (24 atoms, 75 k-points, 660-point k-mesh for the density of states, spin-polarised): 3.3 to 3.5 min each on 16 vCPUs (AMD EPYC).", "Of these, the runs added for the analysis of the shells (methods run: r²SCAN+U) used 52 vCPU-minutes.", "Of these, the runs added for the analysis of the band edges (methods run: r²SCAN+U) used 55 vCPU-minutes.", "A calculation may also rest on runs that weren't added for it."]}}